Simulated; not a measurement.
{"formula": "CuBSe2", "space_group": "I-42d", "property": "core-level binding energy in X-ray photoemission", "of": {"line": "B 1s"}, "method": {"name": "HSE06 without the valence electrons' spin–orbit coupling, with a core electron taken out of one atom in a supercell of 64 atoms, and the valence electrons relaxed (ΔSCF)", "program": "dft", "known_error": "In our tests without moments, this calculation in HSE06 missed 25 measured lines of B to Ti by 0.45 eV on average, mostly on the low side."}, "notes": ["The hole leaves the supercell charged. The DFT code adds 0.23 eV for its periodic images, with the electrons' permittivity of 8.7 to 8.9 that it gives in r²SCAN.", "Counted from the valence band's top, an energy tells as much of that top as of the atom's charge, and a spectrum that is counted from the Fermi level would lie higher.", "The energies are the calculation's own, with no measured line to set their scale. In the supercell, the DFT code's search for a lower state of the electrons was off. Satellites, vibrations and surfaces are left out.", "The remaining notes are on the crystal's structure and ground state.", "r²SCAN puts Cu's and Ag's filled d levels too high, so such a compound's gap is typically 0.6 to 1.1 eV too narrow, and can close."], "structure": {"cell": {"a": 5.287, "c": 9.67}, "sites": [["Cu", "4a", 0, 0, 0], ["B", "4b", 0, 0, 0.5], ["Se", "8d", 0.2963, 0.25, 0.125]], "relaxed_in": "r²SCAN", "starting_structure": "a calculated one from the Materials Project"}, "values": {"binding_energy_from_the_valence_band_top_eV": 189.59, "counted_from": "the valence band's top"}, "ground_state": {"method": "r²SCAN", "program": "dft", "energy_above_hull_meV_per_atom": 42, "magnetic_order": "none"}, "notes_on_the_results": {"notes": ["The same calculation in plain r²SCAN gives 190.29 eV. Part of that difference is the core's own, and alike in all of the element's crystals."]}, "run_times": {"this_property": ["HSE06 single point (8 atoms, 4×4×4 k-mesh): 13 s on 16 vCPUs (AMD EPYC).", "r²SCAN DFPT permittivity and Born charges with their ground state (8 atoms, 128 k-points, 128-point k-mesh for the density and further k-points of its own for the field's response): 36 s on 4 vCPUs (AMD EPYC).", "pydefect, image-charge correction: 2 s on 4 vCPUs (AMD EPYC).", "HSE06 ΔSCF core-level binding energy from a ground state and a spin-polarised core-hole run (64 atoms, 2×2×2 k-mesh): 42 min on 32 vCPUs (AMD EPYC).", "r²SCAN single point (8 atoms, 4×4×4 k-mesh): 8 s on 4 vCPUs (AMD EPYC).", "r²SCAN ΔSCF core-level binding energy from a ground state and a spin-polarised core-hole run (64 atoms, 2×2×2 k-mesh): 1.8 min on 16 vCPUs (AMD EPYC).", "Together these used 23 vCPU-hours."]}}